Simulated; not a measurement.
{"formula": "TlCuPaS4", "space_group": "P2_1/m", "property": "optical response and colour of a metal", "method": {"name": "r²SCAN", "program": "dft", "known_error": "In our tests on 21 metals, its reflectance near 633 nm missed the measured one by 4 percentage points in the median, but by 19 to 28 in copper, TiN and AuAl₂, and in an earlier test by 38 in VN."}, "notes": ["The spectrum is that of independent particles, without local fields or spin–orbit coupling. The free electrons' damping isn't calculated, but taken as 0.1 eV. The transitions between bands are smeared by 0.1 eV, and their lifetimes, which would smooth peaks and dips, are left out.", "A reflectance is a flat surface's at normal incidence, and the colour is that of its mirror reflection in daylight. They and ε are means over polarisations. The film is free-standing and has that mean ε, and the sunlight is AM1.5G. The sphere is far smaller than the wavelength, and a value for a range is a mean over photon energy.", "The lowest plasmon is taken as the first energy at which ε₁ rises through zero with an ε₂ under 2, or under 5 if that zero is sharp. The strongest peak of energy loss can lie far higher. Over 8 eV ε₁ often grazes zero, so the plasmon can be many eV wide, and another zero could have counted. Its energy hasn't been tested against measurement.", "The remaining notes are on the crystal's structure and ground state.", "Few compounds of Pa have been made, so a missing competing phase is likelier than usual."], "values": {"unscreened_plasma_energy_of_free_electrons_eV": 2.5, "least_unscreened_plasma_energy_over_polarisations_eV": 0.06, "polarisation_of_plasmon_and_onset": "in the direction in which the crystal conducts best", "lowest_plasmon_eV": 13.66, "interband_onset_eV": 0.73, "reflectance_percent": {"450 nm": 29, "550 nm": 40, "633 nm": 40, "650 nm": 39}, "permittivity_at_633_nm": {"ε1": 9.7, "ε2": 11}, "interband_ε2": {"0.5 eV": 0.0, "0.75 eV": 0.7, "1 eV": 3.0, "1.25 eV": 2.9, "1.5 eV": 5.6, "2 eV": 11, "3 eV": 4.5, "5 eV": 7.3}, "colour_CIELAB": {"L*": 69, "a*": -3, "b*": 13, "C*": 13}, "sunlight_absorbed_by_an_opaque_piece_percent": 64, "daylight_through_a_10_nm_film_percent": 41, "width_of_hyperbolic_range_eV": 0.54, "absorption_of_a_small_sphere_in_water_um2_per_um3": {"400 to 700 nm": 16, "700 to 1350 nm": 4.0}, "mean_interband_ε2_from_800_to_2500_nm": 2.5}, "structure": {"cell": {"a": 6.667, "b": 5.572, "c": 8.984, "beta": 107.88}, "sites": [["Tl", "2e", 0.2408, 0.25, 0.4499], ["Cu", "2e", 0.7418, 0.25, 0.8228], ["Pa", "2e", 0.2339, 0.25, 0.9407], ["S", "2e", 0.9294, 0.25, 0.0821], ["S", "2e", 0.9513, 0.25, 0.6679], ["S", "4f", 0.4807, 0.5158, 0.8008]], "relaxed_in": "r²SCAN", "starting_structure": "a calculated one from the Alexandria database"}, "ground_state": {"method": "r²SCAN", "program": "dft", "energy_above_hull_meV_per_atom": 12, "magnetic_order": "none"}, "notes_on_the_results": {"notes": ["The free electrons' plasma energy is 2.50 eV (4.3 along b, 0.2 at 11° from a and 0.1 at 28° from c). The plasmon is given for light polarised in the direction in which the crystal conducts best. That polarisation's ε₁ first rises through zero at 1.13 eV, but with an ε₂ of 7.4 that is too damped to count as a plasmon. The lowest zero that is sharp, or has little loss, is the plasmon at 13.66 eV.", "Up to 8 eV, the mean ε₂ of the transitions between bands has local peaks of 12 at 2.1 eV and 7.9 at 6.0 eV. For light polarised in the direction in which the crystal conducts best, the ε₂ of the transitions between bands first reaches 1 at 0.73 eV. A clear window, in which it stays under 1 just above the plasmon, is looked for only where the plasmon lies under 5 eV.", "At 633 nm, by axis, ε is 3.0 + 15i along b, 11 + 4.8i at 3° from c and 15 + 12i nearly perpendicular to the bc plane. Depending on the polarisation, the reflectance runs from 31 to 46%, a contrast of 15 points.", "Between 0.5 and 5 eV, a small sphere of it in water absorbs with its most prominent peak at 2.80 eV, where its cross-section for each volume is 23 μm² per μm³ and ε is −0.44 + 5.6i for the polarisation that absorbs most. By 5 eV that cross-section has risen further, to 34. The sphere's plasmon needs ε₁ near −3.5 and a small ε₂.", "From 0.3 eV, the lowest energy that is looked at, to 0.84 eV the crystal is hyperbolic: ε₁ is negative for one polarisation and positive for another, and in both larger in size than ε₂. The loss matters least at 0.58 eV, where ε is −39 + 9.3i along b and 9.3 + 0.00i perpendicular to the ab plane. Its upper end is set by the negative ε₁, and just beyond it ε is −7.4 + 7.5i along b.", "Correlation, which makes the electrons of a narrow f band heavier, is left out, so the real plasma energies are probably lower. Its free electrons move almost only along one direction. Such a metal often opens a gap by a Peierls distortion, which needs a larger cell or less symmetry than the relaxation allows. r²SCAN misplaces the f levels of Pa, so the transitions from or to them are unreliable."]}, "run_times": {"this_property": ["r²SCAN single point with independent-particle optics (14 atoms, 200 k-points, 100-point k-mesh for the optics, 184 bands, k·p interpolation between the k-points): 82 s on 16 vCPUs (Intel Xeon)."]}}